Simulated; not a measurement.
{"title": "The resistivity that dilute Cl adds to Al2Lu", "method": "Plane-wave PAW DFT in our DFT code, at 570 eV with a Fermi–Dirac smearing of 0.1 eV. In a small cell of 96 sites, r²SCAN relaxed each defect from one or more shaken starts with no symmetry, and the lowest end was searched for lower electronic and magnetic states in each functional but LAK, which is run without spin, and only where r²SCAN finds no moment. A moment that gains under 0.01 eV is dropped. That form, and up to two within 0.2 eV of it, were then relaxed with their symmetry held in a large cell of 192 sites at the crystal's own lattice, which chose between them. The resistivity is that of a lone defect in the infinite metal, to all orders in the large cell's self-consistent potential (on 3×3×3 k-points), and is averaged over its equivalent sites and orientations. One at.% is one defect for each 100 of the crystal's atoms. PBEsol, RPBE and LAK take the same structure, scaled to their own volume of the crystal. It's the cold, dilute limit, with no phonons, clusters or Kondo effect, and with no spin–orbit coupling unless that is named.", "our tests": "In our r²SCAN tests on about ten symmetric defects in six good metals, a denser mesh or a smearing of 0.04 eV changed the resistivity by at most 2%, and a cell of half the size by at most 4% (or 5% for one very weak scatterer). On 28 impurities' places, about twice as many fresh starts of the same kinds found nothing lower by more than about 0.01 eV, but other kinds of start often did. The functionals' spread is no bound on the error. Every guest between the sites also had a separate search, which began with it in a host atom's place. That found a lower form for about one in twelve, all in compounds, and their records give that form or tell of it. About half of all the guests between the sites also had a wider search in VASP, which led to a form lower than ours for about 4% of them, so some of the rest probably have one too. Where H, B, C, N, O, F, P, S, Cl or Ar stands for a host atom, it was also searched from farther off that site. That found a lower form or pair at about one site in five, as their records say. Other guests had that search only in a few roomy hosts. About 600 of the searched sites also had a wider search in VASP, which led to a still lower form or pair at about 4% of them, so some of the rest probably have one too.", "lab check": "This method passed its lab check on elemental metals. The main method differed from the measured residual resistivities of 67 solutes and vacancies, in 12 elemental metals, by 30% on average, where our limit for passing is 35%. The 6 vacancies were off by a factor of 1.6 on average (5 too high), and the 12 solutes in cobalt by a factor of 1.6 on average (11 too low). The worst was a magnetic solute, too low by a factor of 4.9 in r²SCAN, but within a quarter in three other functionals. The main method differed from 6 less certain values, among them Ru's only two, by a factor of 2.3 on average. We found no measurement for Rh, Ir or a compound.", "host": {"formula": "Al2Lu", "structure": "C15", "space group": "Fd-3m (227)", "a, b and c in r²SCAN, Å": [7.704, 7.704, 7.704]}, "defects": [{"defect": "Cl between the sites", "the added resistivity in the dilute limit, in µΩ·cm per at.%, as a mean over directions": {"r²SCAN": 33.0, "PBEsol": 33.4, "RPBE": 31.6, "LAK": 31.8}, "the methods' range, as % of their mean": 6, "that resistivity from the small cell, in r²SCAN": {"relaxed": 32.8}, "the relaxed defect, in r²SCAN": {"nearest atoms' distances from it, Å (and those of their sites in the perfect crystal)": ["2 Al at 2.25 (1.71)", "1 Lu at 2.40 (1.86)", "2 Lu at 2.67 (2.72)"], "largest move of a host atom, Å": 0.54, "swelling of the crystal at a fixed number of sites, Å³, from the stress": 26.2}, "search": {"starts": 4, "of which ended in this form": 4}}, {"defect": "Cl on the Lu site", "the added resistivity in the dilute limit, in µΩ·cm per at.%, as a mean over directions": {"r²SCAN": 32.9, "PBEsol": 32.2, "RPBE": 31.6, "LAK": 32.8}, "the methods' range, as % of their mean": 4, "that resistivity from the small cell, in r²SCAN": {"relaxed": 33.4, "with the host's atoms left on their sites": 23.5}, "the relaxed defect, in r²SCAN": {"nearest atoms' distances from it, Å (and those of their sites in the perfect crystal)": ["4 Lu at 3.02 (3.34)", "12 Al at 3.34 (3.19)"], "largest move of a host atom, Å": 0.31, "swelling of the crystal at a fixed number of sites, Å³, from the stress": 4.5, "Bader charge, e": -0.87, "host atoms' median Bader charges, e": {"Lu": 1.3, "Al": -0.65}}, "search": {"starts": 2, "of which ended in this form": 2}}, {"defect": "Cl bound to a vacancy on the Al site", "the added resistivity in the dilute limit, in µΩ·cm per at.%, as a mean over directions": {"r²SCAN": 30.4, "PBEsol": 30.1, "RPBE": 29.2, "LAK": 30.1}, "the methods' range, as % of their mean": 4, "that resistivity from the small cell, in r²SCAN": {"relaxed": 30.1, "with the host's atoms left on their sites": 27.6}, "the relaxed defect, in r²SCAN": {"nearest atoms' distances from it, Å (and those of their sites in the perfect crystal)": ["1 Al at 2.45 (2.22)", "1 Lu at 2.55 (2.32)", "2 Lu at 2.83 (2.84)", "2 Al at 2.85 (2.70)"], "largest move of a host atom, Å": 0.25, "distance from the site's middle, Å": 0.93, "swelling of the crystal at a fixed number of sites, Å³, from the stress": 10.0}, "search": {"starts": 2, "of which ended in this form": 2}}], "where it sits": {"about": "Each place's energy over the lowest one's, in eV, with any host atom that it replaces returned to the crystal. Vibrations are left out, and this doesn't say how much dissolves. The energies depend on the host's chemical potentials, and are given at the two outer bounds, where one of its own point defects costs nothing. A compound that forms a second phase first can stop an eV or more short of either. A functional is left out if those defects lack it, or if in it they would form by themselves. A place that is lowest at both bounds is lowest at any composition, and otherwise these don't settle it.", "at the bound that is rich in Al": {"between the sites": {"r²SCAN": 2.24, "PBEsol": 1.96, "RPBE": 2.22}, "on the Lu site": {"r²SCAN": 0.0, "PBEsol": 0.0, "RPBE": 0.0}, "bound to a vacancy on the Al site": {"r²SCAN": 1.8, "PBEsol": 1.5, "RPBE": 1.65}}, "at the bound that is rich in Lu": {"between the sites": {"r²SCAN": 1.6, "PBEsol": 1.48, "RPBE": 1.55}, "on the Lu site": {"r²SCAN": 1.67, "PBEsol": 1.56, "RPBE": 1.32}, "bound to a vacancy on the Al site": {"r²SCAN": 0.0, "PBEsol": 0.0, "RPBE": 0.0}}, "halfway between those": {"between the sites": {"r²SCAN": 1.08, "PBEsol": 0.97, "RPBE": 1.22}, "on the Lu site": {"r²SCAN": 0.0, "PBEsol": 0.03, "RPBE": 0.0}, "bound to a vacancy on the Al site": {"r²SCAN": 0.06, "PBEsol": 0.0, "RPBE": 0.17}}}, "series": ["The resistivity of Cl between the sites in conductors for wiring", "The resistivity of foreign atoms between the sites of Al2Lu", "The resistivity of Cl in place of an atom in conductors for wiring", "The resistivity of foreign atoms on the Lu site of Al2Lu", "The resistivity of foreign atoms on the Al site of Al2Lu"], "structures, in r²SCAN": {"crystal": {"primitive vectors, Å": [[0.0, 3.8518, 3.8518], [3.8518, 0.0, 3.8518], [3.8518, 3.8518, 0.0]], "atoms, Å": ["Lu 3.8518 3.8518 3.8518", "Lu 5.7778 5.7778 5.7778", "Al 0.963 0.963 0.963", "Al 2.8889 0.963 2.8889", "Al 2.8889 2.8889 0.963", "Al 0.963 2.8889 2.8889"], "supercell, in primitive vectors": [[-2, 2, -2], [2, -2, -2], [-2, -2, 2]]}, "Cl between the sites": {"place in the crystal, Å": [3.852, 3.852, 1.991], "nearest atoms, from there": ["Cl 0 0 0", "Al 1.249 1.249 -1.392", "Al -1.249 -1.249 -1.392", "Lu 0 0 2.405", "Lu 1.89 -1.89 -0.038", "Lu -1.89 1.89 -0.038", "Al 2.952 1.043 0.903", "Al 1.043 2.952 0.903", "Al -1.043 -2.952 0.903", "Al -2.952 -1.043 0.903", "Al -0.961 0.961 -3.015", "Al 0.961 -0.961 -3.015", "Al -2.892 0.956 2.847", "Al -0.956 2.892 2.847", "Al 0.956 -2.892 2.847", "Al 2.892 -0.956 2.847", "Lu 0.007 3.877 -2", "Lu -0.007 -3.877 -2", "Lu -3.877 -0.007 -2", "Lu 3.877 0.007 -2", "Al 3.009 3.009 -0.98", "Al -3.009 -3.009 -0.98", "Lu -1.972 -1.972 3.811", "Lu 1.972 1.972 3.811", "Lu -1.967 -1.967 -4.027", "Lu 1.967 1.967 -4.027"]}, "Cl on the Lu site": {"place in the crystal, Å": [3.852, 3.852, 3.852], "nearest atoms, from there": ["Cl 0 0 0", "Lu 1.746 -1.746 -1.746", "Lu -1.746 1.746 -1.746", "Lu -1.746 -1.746 1.746", "Lu 1.746 1.746 1.746", "Al -2.995 1.038 1.038", "Al -1.038 1.038 2.995", "Al -1.038 2.995 1.038", "Al 1.038 -2.995 1.038", "Al 2.995 -1.038 1.038", "Al 1.038 -1.038 2.995", "Al 1.038 1.038 -2.995", "Al 2.995 1.038 -1.038", "Al 1.038 2.995 -1.038", "Al -1.038 -2.995 -1.038", "Al -1.038 -1.038 -2.995", "Al -2.995 -1.038 -1.038"]}, "Cl bound to a vacancy on the Al site": {"place in the crystal, Å": [0.963, 0.963, 0.963], "nearest atoms, from there": ["Cl -0.436 0.695 -0.436", "Al 1.906 -0.017 1.906", "Al -0.01 -1.978 -1.936", "Al -1.936 -1.978 -0.01", "Al 2.034 2.017 0.106", "Al 0.106 2.017 2.034", "Al -2.066 -0.149 -2.066", "Lu 0.937 0.971 -2.895", "Lu -2.895 0.971 0.937", "Lu 2.939 -0.991 -0.963", "Lu -0.963 -0.991 2.939", "Lu 0.983 -2.94 0.983", "Lu -1.007 3.109 -1.007", "Al -1.932 1.926 3.835", "Al 3.835 1.926 -1.932", "Al 1.918 3.852 -1.917", "Al -1.917 3.852 1.918", "Al 1.933 -1.929 -3.844", "Al -3.844 -1.929 1.933", "Al -1.938 1.922 -3.849", "Al -3.849 1.922 -1.938", "Al 1.937 -1.938 3.862", "Al 3.862 -1.938 1.937", "Al 1.942 -3.868 -1.934", "Al -1.934 -3.868 1.942", "Lu -0.964 -0.961 -4.805", "Lu -4.805 -0.961 -0.964"]}}, "run_times": ["r²SCAN relaxation of the perfect crystal in our DFT code (6 atoms): 14 s on 8 vCPUs (AMD EPYC).", "r²SCAN relaxations from several starts, without symmetry, in our DFT code, 3 runs (96 to 97 atoms): 937 to 3,299 s each on 16 vCPUs (AMD EPYC, AMD EPYC 9755, Intel Xeon Platinum 8488C).", "r²SCAN search for lower electronic states in our DFT code, 3 runs (96 to 97 atoms): 309 to 1,252 s each on 16 vCPUs (AMD EPYC, Intel Xeon).", "PBEsol stresses of the perfect crystal, for its volume, in our DFT code (6 atoms): 21 s on 8 vCPUs (AMD EPYC).", "PBEsol search for lower electronic states in our DFT code, 3 runs (96 to 97 atoms): 338 to 648 s each on 16 vCPUs (Intel Xeon, Intel Xeon 6975P-C).", "RPBE stresses of the perfect crystal, for its volume, in our DFT code (6 atoms): 22 s on 8 vCPUs (AMD EPYC).", "RPBE search for lower electronic states in our DFT code, 3 runs (96 to 97 atoms): 235 to 578 s each on 16 vCPUs (Intel Xeon, Intel Xeon 6975P-C).", "r²SCAN relaxation in our DFT code, 2 runs (192 to 193 atoms): 267 to 673 s each on 16 vCPUs (Intel Xeon 6975P-C).", "r²SCAN residual resistivity in our DFT code, 8 runs (96 to 193 atoms): 119 to 1,613 s each on 16 vCPUs (AMD EPYC, AMD EPYC 9755, AMD EPYC 9R45, Intel Xeon, Intel Xeon 6975P-C).", "PBEsol residual resistivity in our DFT code, 2 runs (192 to 193 atoms): 210 to 1,335 s each on 16 vCPUs (AMD EPYC, Intel Xeon Platinum 8259CL).", "RPBE residual resistivity in our DFT code, 2 runs (192 to 193 atoms): 436 to 554 s each on 16 vCPUs (AMD EPYC 9755, Intel Xeon 6975P-C).", "LAK stresses of the perfect crystal, for its volume, in our DFT code (6 atoms): 20 s on 8 vCPUs (Intel Xeon).", "LAK residual resistivity in our DFT code, in which at least one calculation stopped for want of memory, 2 runs: 134 to 1,090 s each on 16 vCPUs (AMD EPYC, Intel Xeon Platinum 8259CL).", "LAK residual resistivity in our DFT code, 2 runs (192 to 193 atoms): 27 to 36 s each on one H100.", "r²SCAN single point on the perfect supercell in our DFT code, 2 runs (96 to 192 atoms): 21 to 45 s each on 16 vCPUs (AMD EPYC).", "PBEsol single point on the perfect supercell in our DFT code (192 atoms): 30 s on 16 vCPUs (AMD EPYC).", "RPBE single point on the perfect supercell in our DFT code (192 atoms): 34 s on 16 vCPUs (AMD EPYC).", "r²SCAN stresses of the perfect crystal, for its volume, in our DFT code (6 atoms): 19 s on 8 vCPUs (AMD EPYC).", "LAK residual resistivity in our DFT code (192 atoms): 408 s on 16 vCPUs (Intel Xeon 6975P-C).", "r²SCAN relaxation in our DFT code, in which at least one calculation stopped for want of memory: 614 s on 16 vCPUs (Intel Xeon).", "r²SCAN relaxation in our DFT code (192 atoms): 28 s on one H100.", "PBEsol residual resistivity in our DFT code, in which at least one calculation stopped for want of memory: 348 s on 16 vCPUs (AMD EPYC).", "PBEsol residual resistivity in our DFT code (192 atoms): 27 s on one H100.", "RPBE residual resistivity in our DFT code, in which at least one calculation stopped for want of memory: 551 s on 16 vCPUs (Intel Xeon).", "RPBE residual resistivity in our DFT code (192 atoms): 26 s on one H100."]}